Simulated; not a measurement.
{"formula": "CsCuF3", "space_group": "I4/mcm", "property": "magnetic ground state among collinear orders", "method": {"name": "r²SCAN+U (U = 3 eV on Cu)", "program": "dft", "known_error": "It can choose the wrong order, or give one to a crystal that really has none, and on three antiferromagnets of divalent Cu in our tests, r²SCAN with a U made the strongest coupling 1.3 to 1.9 times the measured one. Its competing phases and elements may have used any of our builds. Put on one zero, their energies agreed within 0.13 meV per atom in nine of ten, but about one magnetic run in fifty ended in another state."}, "notes": ["The moments are spins alone, and a site's is that within a sphere whose radius is about 0.4 of its atom's shortest bond.", "A label such as F2 counts that element's sites, in the structure's order.", "In our tests on five chlorides and bromides, the gap in r²SCAN with a U was up to 1.5 eV too narrow. We have tested no fluoride, whose gap may be several eV too narrow."], "caution": "Some of these results are doubtful; see the notes after them.", "structure": {"cell": {"a": 6.396, "c": 7.922}, "sites": [["Cs", "4a", 0, 0, 0.25], ["Cu", "4d", 0, 0.5, 0], ["F", "4b", 0, 0.5, 0.25], ["F", "8h", 0.2057, 0.7057, 0]], "relaxed_in": "r²SCAN+U (U = 3 eV on Cu)", "starting_structure": "a calculated one, made by putting other elements into a structure from the Materials Project or the Crystallography Open Database and relaxing it with the learned potential PET-OMat"}, "values": {"magnetic_order": "antiferromagnetic", "kind_of_order_is_decided_in_this_method": true, "net_moment_μB_per_formula_unit": 0.0, "site_moments_μB": {"Cu": [0.76, -0.76], "F2": [0.05, -0.05]}, "list_of_orders": [{"order": "the ground state's order (spins opposed in all of the Cu–Cu pairs at 3.98 Å and none at 4.50 Å)", "energy_meV_per_magnetic_atom": -43}, {"order": "spins opposed in all of the Cu–Cu pairs at 3.98 Å and half at 4.50 Å", "energy_meV_per_magnetic_atom": -42}, {"order": "spins opposed in all of the Cu–Cu pairs at 3.98 Å and all at 4.50 Å", "energy_meV_per_magnetic_atom": -41}, {"order": "spins opposed in half of the Cu–Cu pairs at 3.98 Å and half at 4.50 Å", "energy_meV_per_magnetic_atom": -22}, {"order": "parallel spins", "energy_meV_per_magnetic_atom": 0}]}, "ground_state": {"method": "r²SCAN+U", "program": "dft", "energy_above_hull_meV_per_atom": 4}, "notes_on_the_results": {"notes": ["By their coarse meshes of k-points, the list's energies can be several meV off.", "Spins are opposed in all of the Cu–Cu pairs at 3.96 Å and in none at 4.52 Å. The spins form alternating (001) layers, 4.0 Å apart. The pairs that F bridges at over 140° are Cu–F–Cu at 3.96 Å (180°), all opposed.", "This is the lowest state found from eight collinear starts. The list's distances and energies, per Cu, are from rougher runs with fewer k-points, on the structure relaxed from parallel spins. With the two compared states relaxed and with the full k-points, this state lies 45 meV per Cu below parallel spins. The list leaves out further states, from −0.7 up.", "The electrons with a U may settle in several states, and this is the lowest that a search found in this cell."]}}